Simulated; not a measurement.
{"formula": "Gd2O2(SeO4)", "space_group": "I-42m", "property": "effective masses", "method": {"name": "r²SCAN without spin–orbit coupling or phonons, as the bare bands' conductivity masses, averaged over each edge's carriers at 300 K", "program": "The DFT code and BoltzTraP2 26.3.1", "known_error": "We have no test on magnets, whose masses depend strongly on the functional."}, "notes": ["A carrier's mass is the harmonic mean over directions.", "The distance to the next band is the least at one k-point, among the states within 0.1 eV of the edge.", "Spin–orbit coupling on its heavy atoms can change the masses markedly.", "The moments are held in their order, which a real crystal may have lost at 300 K. Another order, even of nearly the same energy, can halve or double a heavy mass.", "Values are capped at 50 mₑ. A heavier mass is only rough, and the interpolation's noise can make it far too light.", "Coordinates of k are in the reciprocal axes of the conventional cell.", "The remaining notes are on the crystal's structure and ground state.", "The gap in r²SCAN is typically 20 to 30% too narrow, by our tests.", "r²SCAN can choose the wrong magnetic order, or give one to a crystal that really has none."], "caution": "The crystal's structure or ground state is in some doubt; see the notes after the results.", "structure": {"cell": {"a": 4.084, "c": 15.123}, "sites": [["Gd", "4e", 0, 0, 0.3208], ["Se", "2a", 0, 0, 0], ["O", "4d", 0, 0.5, 0.25], ["O", "8i", 0.2242, 0.2242, 0.066]], "relaxed_in": "r²SCAN", "starting_structure": "a calculated one, made by putting other elements into a structure from the Materials Project or the Crystallography Open Database and relaxing it with the learned potential PET-OMat"}, "values": {"electron_mass_mₑ": 0.76, "electron_masses_by_direction_mₑ": {"in the ab plane": 0.7, "along c": 0.91}, "electron_density_of_states_mass_mₑ": 0.73, "effective_density_of_conduction_states_at_300_K_per_cm3": 1.6e+19, "conduction_bottom_at": "Γ", "distance_to_the_next_conduction_band_of_its_spin_eV": 0.47, "hole_mass_mₑ": 2.4, "hole_masses_by_direction_mₑ": {"in the ab plane": 1.6, "along c": "over 50"}, "hole_density_of_states_mass_mₑ": 9.7, "effective_density_of_valence_states_at_300_K_per_cm3": 7.5e+20, "valence_top_at": "near k = (0.27, 0.27, 0)", "distance_to_the_next_valence_band_of_its_spin_eV": 0.06}, "ground_state": {"method": "r²SCAN", "program": "dft", "energy_above_hull_meV_per_atom": 71, "magnetic_order": "antiferromagnetic"}, "notes_on_the_results": {"notes": ["Holes, whose edge lies at a point near k = (0.27, 0.27, 0): 1.58 mₑ in the ab plane and 260 along c, with a harmonic mean of 2.36. Their density-of-states mass, with all bands and valleys, is 9.67 mₑ. At the edge's own wavevector, the next band of its spin lies 0.47 eV lower. Among the states within 0.1 eV of the edge, that vertical distance falls to about 0.06 eV.", "The remaining notes are on the crystal's structure and ground state.", "The crystal lies 71 meV per atom above another structure of this formula, one built by analogy with a form of La₂SO₆, in space group C2/c."]}, "run_times": {"this_property": ["r²SCAN single point with band energies, 5 runs (9 atoms, 400 k-points, spin-polarised): from 18 s (bands at 79 k-points) to 34 s (bands at 320 k-points) on 16 vCPUs (AMD EPYC), summing to 2.1 min.", "r²SCAN single point with band energies (9 atoms, 400 k-points, bands at 1 k-point, spin-polarised): 24 s on 4 vCPUs (AMD EPYC).", "BoltzTraP2, band interpolation and Boltzmann transport (9 atoms, 10 bands, 568 irreducible k-points): 14 s on 4 vCPUs (Intel Xeon).", "Together these used 37 vCPU-minutes."]}}